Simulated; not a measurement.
{"material": "amorphous Al₅₀Ti₂₇Ta₁₇Hf₆ oxide", "family": "amorphous high-κ oxides", "design": {"base": "Al", "second": "Hf", "second_percent": 6, "third": "Ti", "third_percent": 27, "fourth": "Ta", "fourth_percent": 17, "nitrogen": 0}, "nominal_atomic_percent": {"Al": 17.64, "Hf": 2.12, "O": 64.73, "Ta": 6.0, "Ti": 9.52}, "method": "One cell of this glass, which learned potentials quenched from the melt and DFT then relaxed. One cell's values scatter about the glass's. Springs kept the hot anions from pairing. So fast a quench leaves more disorder than a real glass has, and the composition may really crystallise or unmix. VASP then calculated the cells in r²SCAN+rVV10 at one k-point, without spin. A cell counts as relaxed if no force is over 0.15 eV/Å. A learned potential proposes how the ions follow a strain or a field, and directions in which it slides are pinned. That can leave one cell's modulus a fifth too high. The moduli are Voigt's averages, an upper bound. Neighbours are counted within 1.32 times the cation's usual distance to its three nearest anions, and their means are over the cations. The mean bond length averages each kind of bond's median. The formation energy is from the elements' crystals and molecules, whose runs had their own cutoff and k-meshes, with no correction. The electrons' responses are plain r²SCAN's. The spectrum is of independent electrons on a finer mesh, with the empty bands raised by HSE06's shift. Tauc's line is fitted where α is 30,000 to 200,000 per cm, and no gap is given where it ends well below the cells' lowest transitions. The index is at 633 nm, from ε∞ in a finite field, with that spectrum's dispersion.", "check_against_measurements": {"summary": "Against measurements on dense films and bulk glasses of oxides and oxynitrides, this method's mean error, and its root-mean-square error in a change, were: density 1% low and 5% (45 cases); Young's modulus 18% low and 21% (29 cases); index 1% high and 3% (34 cases); dielectric constant κ 3% low and 37% (76 cases); Tauc gap 13% low and 23% (31 cases, and 1 with no value). Over amorphous materials of all sorts, they were 1% high and 2% for 50 bond lengths, and 1% high and 13% for 53 coordination numbers. No formation energy or thermal conductivity was compared.", "properties": {"density": {"bar": "met", "least_change_taken_as_resolved": "12%"}, "Young's modulus": {"bar": "missed, with an error in a change of 21% (23% among films), against a bar of 11% and 64% for predicting no change", "least_change_taken_as_resolved": "26%"}, "refractive index": {"bar": "missed, with an error in a change of 4.1% among films, against a bar of 3.5% and 19% for predicting no change", "least_change_taken_as_resolved": "7%"}, "dielectric constant κ": {"bar": "missed, with an error in a change of 37% (45% among films), against a bar of 15% and 90% for predicting no change", "least_change_taken_as_resolved": "57%"}, "Tauc gap": {"bar": "missed, with an error in a change of 23%, against a bar of 9% and 39% for predicting no change", "least_change_taken_as_resolved": "26%"}, "mean bond length": {"bar": "missed, with an error in a change of 2.7% among films, against a bar of 2% and 22% for predicting no change", "least_change_taken_as_resolved": "4%"}, "mean coordination number": {"bar": "missed, with an error in a change of 13% (15% among films), against a bar of 10% and 69% for predicting no change", "least_change_taken_as_resolved": "17%"}}}, "atoms_in_the_cell": {"Al": 18, "Hf": 2, "O": 66, "Ta": 6, "Ti": 10}, "density_g_per_cm3": 4.892, "youngs_modulus_gpa": 125.62, "mean_coordination": 5.278, "mean_bond_length_angstrom": 1.908, "formation_energy_ev_per_atom": -3.209, "static_dielectric_constant": 13.347, "refractive_index": 1.992, "tauc_gap_ev": 4.331, "bulk_modulus_gpa": 97.534, "shear_modulus_gpa": 48.867, "electronic_dielectric_constant": 3.825, "hse06_gap_between_levels_at_gamma_ev": 4.055, "failures": [], "structure_from_the_learned_potential": {"cubic_cell_side_angstrom": 10.586, "positions_angstrom": {"Al": [[1.144, 4.169, 3.694], [4.968, 8.006, 4.093], [2.483, 0.995, 4.106], [1.289, 4.573, 1.104], [5.503, 6.071, 5.884], [7.49, 6.331, 3.424], [6.901, 1.43, 7.133], [2.266, 10.028, 9.097], [8.818, 3.733, 2.022], [10.168, 10.354, 3.692], [10.328, 5.249, 9.211], [0.478, 7.674, 10.571], [5.836, 4.053, 7.646], [9.488, 10.494, 0.465], [5.401, 1.963, 4.087], [8.174, 6.716, 7.9], [6.836, 1.643, 10.551], [10.19, 0.108, 6.811]], "Hf": [[2.45, 4.988, 7.081], [3.686, 1.155, 6.991]], "O": [[4.202, 7.265, 0.557], [4.275, 6.246, 4.506], [10.563, 4.114, 2.259], [2.392, 4.853, 2.541], [7.433, 8.32, 7.556], [7.575, 8.52, 1.833], [1.09, 6.836, 4.283], [10.151, 8.765, 6.198], [8.486, 2.518, 3.218], [2.889, 10.216, 0.179], [0.003, 1.803, 7.493], [3.747, 9.851, 8.008], [3.419, 8.599, 3.577], [7.6, 3.413, 7.18], [7.677, 0.261, 0.572], [5.531, 7.933, 5.877], [10.262, 0.891, 5.104], [1.49, 7.809, 1.472], [10.176, 8.584, 3.539], [9.48, 3.371, 5.512], [8.366, 0.358, 6.667], [2.393, 1.244, 8.78], [7.947, 7.78, 4.645], [1.863, 8.157, 9.394], [10.138, 7.102, 8.762], [2.998, 5.341, 9.131], [6.82, 5.722, 7.131], [6.11, 9.474, 4.054], [4.127, 1.118, 4.952], [10.552, 1.039, 10.218], [1.379, 10.267, 3.447], [9.837, 3.506, 9.816], [6.798, 6.551, 10.485], [1.855, 6.944, 6.958], [0.78, 9.886, 8.008], [3.307, 1.327, 2.528], [1.451, 2.468, 4.048], [6.29, 4.076, 9.375], [7.786, 5.188, 2.006], [9.378, 0.194, 2.195], [8.277, 10.412, 4.227], [0.824, 4.302, 8.163], [0.545, 5.846, 0.113], [1.292, 4.491, 5.422], [2.592, 2.926, 6.891], [5.291, 2.324, 7.462], [5.107, 1.61, 0.01], [5.033, 4.715, 1.354], [7.492, 1.649, 8.913], [9.925, 8.915, 0.092], [4.507, 4.879, 6.789], [1.943, 0.788, 5.902], [6.768, 5.287, 4.736], [7.715, 3.135, 0.584], [5.336, 9.662, 1.658], [9.138, 5.702, 4.108], [6.1, 1.243, 2.611], [8.558, 5.318, 8.945], [6.765, 1.937, 5.265], [4.724, 3.579, 3.796], [9.285, 6.235, 6.521], [5.93, 10.433, 6.83], [1.77, 3.262, 0.087], [5.94, 9.048, 9.745], [4.564, 7.264, 8.219], [5.85, 6.986, 2.759]], "Ta": [[4.171, 0.499, 1.16], [1.62, 8.307, 3.2], [5.535, 8.863, 7.921], [0.887, 2.345, 9.282], [5.972, 7.958, 0.815], [7.31, 10.293, 2.512]], "Ti": [[7.299, 9.278, 5.534], [3.367, 6.961, 9.539], [9.913, 7.243, 4.846], [0.973, 2.521, 5.955], [0.63, 8.045, 7.609], [6.546, 4.826, 0.512], [8.166, 3.432, 9.038], [8.585, 1.871, 4.851], [8.303, 4.846, 5.79], [4.262, 5.057, 3.042]]}}, "structure_relaxed_by_dft": {"cubic_cell_side_angstrom": 10.554, "positions_angstrom": {"Al": [[1.152, 4.222, 3.698], [4.947, 7.997, 4.094], [2.459, 1.013, 4.087], [1.32, 4.554, 1.104], [5.486, 6.051, 5.869], [7.472, 6.323, 3.395], [6.879, 1.413, 7.113], [2.254, 9.986, 9.066], [8.818, 3.727, 1.996], [10.127, 10.336, 3.67], [10.296, 5.214, 9.199], [0.463, 7.644, 10.536], [5.831, 4.027, 7.622], [9.44, 10.456, 0.442], [5.385, 1.966, 4.066], [8.166, 6.704, 7.901], [6.799, 1.624, 10.518], [10.185, 0.111, 6.779]], "Hf": [[2.46, 4.975, 7.081], [3.667, 1.138, 6.958]], "O": [[4.173, 7.224, 0.612], [4.252, 6.243, 4.51], [10.552, 4.117, 2.257], [2.41, 4.861, 2.534], [7.415, 8.295, 7.552], [7.543, 8.466, 1.862], [1.079, 6.783, 4.222], [10.129, 8.754, 6.17], [8.452, 2.531, 3.2], [2.875, 10.163, 0.176], [0.002, 1.802, 7.473], [3.71, 9.789, 7.954], [3.408, 8.605, 3.583], [7.588, 3.386, 7.157], [7.633, 0.23, 0.551], [5.517, 7.91, 5.875], [10.226, 0.916, 5.076], [1.498, 7.793, 1.445], [10.153, 8.563, 3.535], [9.468, 3.38, 5.494], [8.347, 0.347, 6.644], [2.402, 1.222, 8.741], [7.927, 7.75, 4.645], [1.839, 8.122, 9.359], [10.087, 7.061, 8.741], [2.991, 5.307, 9.126], [6.815, 5.701, 7.103], [6.093, 9.461, 4.062], [4.105, 1.122, 4.917], [10.528, 1.011, 10.178], [1.362, 10.254, 3.427], [9.817, 3.487, 9.833], [6.77, 6.542, 10.41], [1.842, 6.923, 6.922], [0.766, 9.852, 7.991], [3.264, 1.349, 2.506], [1.45, 2.506, 4.05], [6.28, 4.048, 9.344], [7.789, 5.186, 1.977], [9.331, 0.199, 2.173], [8.263, 10.375, 4.217], [0.826, 4.275, 8.154], [0.558, 5.821, 0.115], [1.281, 4.505, 5.434], [2.581, 2.92, 6.868], [5.273, 2.313, 7.423], [5.075, 1.604, 10.537], [5.029, 4.702, 1.334], [7.461, 1.628, 8.881], [9.857, 8.864, 0.096], [4.504, 4.86, 6.779], [1.916, 0.778, 5.884], [6.745, 5.283, 4.712], [7.698, 3.108, 0.578], [5.31, 9.629, 1.661], [9.115, 5.679, 4.093], [6.057, 1.247, 2.578], [8.533, 5.271, 8.915], [6.744, 1.919, 5.242], [4.735, 3.59, 3.792], [9.269, 6.225, 6.501], [5.901, 10.399, 6.809], [1.798, 3.231, 0.102], [5.882, 9.021, 9.719], [4.524, 7.215, 8.2], [5.816, 6.956, 2.763]], "Ta": [[4.144, 0.51, 1.155], [1.618, 8.295, 3.172], [5.496, 8.819, 7.887], [0.907, 2.335, 9.258], [5.939, 7.933, 0.814], [7.279, 10.259, 2.503]], "Ti": [[7.298, 9.254, 5.535], [3.353, 6.932, 9.546], [9.897, 7.216, 4.824], [0.949, 2.55, 5.937], [0.615, 8.012, 7.587], [6.541, 4.822, 0.495], [8.158, 3.397, 9.019], [8.56, 1.883, 4.83], [8.278, 4.842, 5.772], [4.28, 5.071, 3.031]]}}, "run_times": ["melt and quench on the learned potential PET-MAD-S 1.6 (with VASP's single points, to correct its pressure), 6 runs (99 to 102 atoms): 6,152 to 9,066 s each on 4 vCPUs (AMD EPYC).", "r²SCAN+rVV10 relaxation in VASP, 6 runs (99 to 102 atoms): 182 to 917 s each on 16 vCPUs (AMD EPYC, Intel Xeon).", "r²SCAN response to a field in VASP, 4 runs (99 to 102 atoms): 1,060 to 1,883 s each on 16 vCPUs (AMD EPYC).", "r²SCAN+rVV10 force constants in VASP, 4 runs (99 to 102 atoms): 555 to 1,122 s each on 16 vCPUs (AMD EPYC, Intel Xeon).", "r²SCAN+rVV10 elastic constants in VASP, 5 runs (99 to 102 atoms): 892 to 1,820 s each on 16 vCPUs (AMD EPYC, Intel Xeon).", "HSE06 levels in VASP, 4 runs (99 to 102 atoms): 200 to 237 s each on 16 vCPUs (AMD EPYC).", "r²SCAN optical spectrum in VASP, 4 runs (99 to 102 atoms): 458 to 896 s each on 16 vCPUs (AMD EPYC).", "r²SCAN+rVV10 elastic constants in VASP, with no result: 804 s on 16 vCPUs (Intel Xeon)."]}